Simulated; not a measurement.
{"formula": "InAl3(BO3)4", "space_group": "R32", "property": "dielectric response", "method": {"name": "r²SCAN perturbation theory, at 0 K", "program": "dft", "known_error": "In our tests against measurements, in r²SCAN, electronic permittivities of main-group and closed-shell compounds were typically 4% too high (65 crystals), and static ones under 20 were 4% off (85, mostly measured at room temperature)."}, "notes": ["The indices and the reflectance, at normal incidence, hold well below the gap and above the vibrations, and the polarisability is by Clausius and Mossotti's relation. A single permittivity is a mean over directions, and the single index and the reflectance follow from the mean electronic permittivity. The principal indices are listed lowest first, and the birefringence is their spread.", "Tensors have x along a and y in the plane of a and b, and a Born tensor is that of the atom at its site's listed position, with a row for each direction of the field. An element's sites are numbered in the structure's order.", "The listed frequencies are harmonic, at Γ and transverse, with each degenerate set given once. Stability away from Γ wasn't calculated.", "The static permittivity is for a cell that keeps its shape, so it leaves out any part from a piezoelectric strain.", "The remaining notes are on the crystal's structure and ground state.", "The gap in r²SCAN is typically 20 to 30% too narrow, by our tests."], "values": {"static_permittivity": 9.13, "electronic_permittivity": 3.18, "ionic_permittivity": 5.95, "refractive_index": 1.78, "principal_refractive_indices": [1.722, 1.813, 1.813], "birefringence": 0.092, "reflectance_below_the_gap": 0.079, "electronic_polarisability_Å3_per_formula_unit": 17.7, "static_permittivity_tensor": [[9.21, 0, 0], [0, 9.21, 0], [0, 0, 8.95]], "electronic_permittivity_tensor": [[3.29, 0, 0], [0, 3.29, 0], [0, 0, 2.96]], "born_charges_e": [{"site": "In", "mean": 3.51, "tensor": [[3.59, 0, 0], [0, 3.59, 0], [0, 0, 3.36]]}, {"site": "Al", "mean": 3.19, "tensor": [[3.12, 0, 0], [0, 3.27, 0.11], [0, 0.08, 3.18]]}, {"site": "B1", "mean": 2.27, "tensor": [[2.83, 0, 0], [0, 2.83, 0], [0, 0, 1.14]]}, {"site": "B2", "mean": 2.25, "tensor": [[2.48, 0, 0], [0, 3.06, 0.12], [0, -0.18, 1.21]]}, {"site": "O1", "mean": -1.82, "tensor": [[-2.49, 0, 0], [0, -1.57, -0.15], [0, -0.13, -1.39]]}, {"site": "O2", "mean": -1.82, "tensor": [[-2.57, 0, 0], [0, -1.43, -0.25], [0, -0.2, -1.45]]}, {"site": "O3", "mean": -1.87, "tensor": [[-2.5, 0.07, -0.11], [0.08, -1.57, -0.28], [-0.05, -0.27, -1.53]]}], "infrared_active_frequencies_cm-1": [117, 131, 229, 237, 245, 266, 290, 312, 330, 334, 373, 381, 389, 430, 473, 494, 500, 509, 535, 611, 666, 670, 683, 714, 755, 767, 994, 1284, 1298, 1299, 1343], "permittivity_that_each_adds": [0.66, 1.18, 0.01, 0.02, 0.06, 0.04, 0.23, 0.06, 0.12, 0.36, 0.1, 0.37, 0.11, 0.1, 0.11, 1.18, 0.09, 0.06, 0.06, 0.04, 0.0, 0.33, 0.0, 0.03, 0.03, 0.05, 0.0, 0.54, 0.0, 0.0, 0.0], "other_optical_frequencies_cm-1": [268, 403, 561, 657, 983, 1023, 1354], "highest_polar_longitudinal_frequency_cm-1": 1453}, "structure": {"cell": {"a": 9.249, "c": 7.129}, "sites": [["In", "3a", 0, 0, 0], ["Al", "9d", 0.556, 0, 0], ["B", "3b", 0, 0, 0.5], ["B", "9e", 0.446, 0, 0.5], ["O", "9e", 0.5932, 0, 0.5], ["O", "9e", 0.8513, 0, 0.5], ["O", "18f", 0.0324, 0.2145, 0.1828]], "relaxed_in": "r²SCAN", "starting_structure": "a calculated one from the Alexandria database"}, "ground_state": {"method": "r²SCAN", "program": "dft", "energy_above_hull_meV_per_atom": 10, "magnetic_order": "none"}, "notes_on_the_results": {"notes": ["Of the 5.95 that the ions add to the mean permittivity, 1.18 comes from the vibration at 494 cm⁻¹ (kinetic energy 53% Al and 44% O), 1.18 from that at 131 cm⁻¹ (64% In and 22% O) and 0.66 from that at 117 cm⁻¹ (57% In and 32% O). The polar vibrations' mean frequency, weighted by what each adds and taken over inverse squares, is 207 cm⁻¹.", "The lowest optical vibration's kinetic energy is 57% In and 32% O, and the highest one's 70% B and 29% O."]}, "run_times": {"this_property": ["r²SCAN DFPT Γ-point phonons, permittivity and Born charges with their ground state (20 atoms, 4×4×4 k-mesh, further k-points of its own for the field's response): 40 s on 16 vCPUs (Intel Xeon)."]}}